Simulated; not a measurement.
{"formula": "MnCu4Au", "space_group": "F-43m", "property": "orbital make-up of the electronic states", "method": {"name": "r²SCAN, with Löwdin's projections of the states", "program": "our DFT code", "known_error": "In our tests on 61 crystals, our DFT code and VASP agreed within 0.05 eV on a centre and 1 point on a share nine times in ten, but another choice of orbitals often changes a share by 10 to 60% of itself, and typically moves a centre by 0.1 eV, or by 0.3 for an early metal's d and 0.7 for a metal's p."}, "notes": ["Our DFT code projects the states on free atoms' orbitals, made orthogonal by Löwdin's method, and our own script averages over energy, so counts and shares are approximate.", "A shell's centre is the mean energy of the middle 80% of its filled states, over all its element's atoms, and its marks are the means around their 10% and 90% points. Its count includes its share of the bonds, so a formally empty shell has one too.", "Energies are from the Fermi level, and states are counted down to −12 eV. A shell may have gaps between its marks, so its centre is a mean and needn't be a level. Weight in a distant band can pull a mark far out, and the centre too.", "Densities of states are of both spins, and are converged to about 5%, except beside narrow peaks and in dips. Those at the Fermi level are averaged over about 0.1 eV, so beside a steep edge they take in its tail.", "These states are calculated without spin–orbit coupling, which would split Au 5d.", "The remaining notes are on the crystal's structure and ground state.", "r²SCAN can give a metal moments that are too large, or that the real one lacks, and can choose the wrong order."], "caution": "Some of these results are doubtful; see the notes after them.", "values": {"filled_shells": {"Mn 3d": {"electrons_per_atom": 5.5, "centre_eV": -3.51, "lower_mark_eV": -5.2, "upper_mark_eV": -1.8}, "Cu 3d": {"electrons_per_atom": 9.8, "centre_eV": -3.07, "lower_mark_eV": -4.7, "upper_mark_eV": -1.9}, "Au 5d": {"electrons_per_atom": 9.7, "centre_eV": -4.93, "lower_mark_eV": -6.1, "upper_mark_eV": -2.5}}, "states_at_the_fermi_level_per_eV_per_atom": 0.39, "mean_states_per_eV_per_atom_in_ranges_from_the_fermi_level": {"−1.5 to 0 eV": 0.35, "−0.3 to 0 eV": 0.37, "0 to 0.3 eV": 0.4, "0 to 1.5 eV": 0.35}, "shares_at_the_fermi_level_percent": {"Cu 3d": 19, "Mn 3d": 15, "Au 5d": 3, "the rest": 62}, "states_at_the_fermi_level_per_eV_per_atom_of_its_element": {"Mn 3d": 0.36, "Cu 3d": 0.11, "Au 5d": 0.075}}, "structure": {"cell": {"a": 6.818}, "sites": [["Mn", "4a", 0, 0, 0], ["Cu", "16e", 0.6251, 0.6251, 0.6251], ["Au", "4c", 0.25, 0.25, 0.25]], "relaxed_in": "r²SCAN", "starting_structure": "a calculated one from the Alexandria database"}, "ground_state": {"method": "r²SCAN", "program": "our DFT code", "energy_above_hull_meV_per_atom": 58, "magnetic_order": "antiferromagnetic"}, "notes_on_the_results": {"notes": ["Within 1.5 eV of the Fermi level the density of states, per eV and atom and averaged over about 0.1 eV, is highest (0.79) at the lower end of that range. Within 1.5 eV of the Fermi level it is lowest (0.27) at +1.25 eV.", "The rest of the states lies in shells that aren't named, such as most elements' outer s, or in no orbital, as between the atoms. At the Fermi level it is so large that the named shells are a poor description. Most metals' empty p shells aren't projected on, so their neighbours' counts and shares take in part of that weight.", "The remaining notes are on the crystal's structure and ground state.", "In its magnetic order, a distortion strains the crystal by up to 0.2% and shifts atoms by up to 0.03 Å, which is averaged out in the structure that is given."]}, "run_times": {"this_property": ["Our DFT code, r²SCAN single point with density of states (24 atoms, 192 k-points, 980-point k-mesh for the density of states, spin-polarised): 5.3 min on 16 vCPUs (Intel Xeon)."]}}